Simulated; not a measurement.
{"formula": "La2O2Te", "space_group": "I4/mmm", "property": "relaxed structure and ground state", "method": {"name": "r²SCANh", "program": "dft", "in_general": "The crystal is relaxed with density functional theory in a plane-wave PAW code, using r²SCANh, a hybrid of r²SCAN with a tenth of exact exchange, with spin. DFT starts from a learned potential's guess (PET-MAD or PET-OMat) where that lies near the starting structure, and from the starting structure too where the guess goes far. A few collinear magnetic orders are tried wherever a moment survives, and the relaxation keeps the starting symmetry unless such an order lowers it. All this is at 0 K, for perfectly ordered crystals, without zero-point energy, spin–orbit coupling, a Hubbard U or long-range dispersion forces. Here r²SCAN relaxes each crystal first and searches its magnetic orders. r²SCANh then relaxes it again on a coarser k-mesh, and its energy is corrected to the usual mesh by the change that r²SCAN shows between the two. That leaves an error of about 2 meV per atom in an insulator, and up to 20 in a metal. Where both functionals give a crystal no moments and a gap of over 0.15 eV, and r²SCAN shows that the coarser mesh displaces its structure, that is corrected in the same way.", "caveats": ["Spin–orbit coupling, which is left out, may narrow this gap. In our tests on 257 tellurides, pooled over methods from PBE and r²SCAN to hybrids and G₀W₀, it took 0.2 eV off the gap in the median, and up to 0.6."]}, "values": {"volume_Å3_per_atom": 22.42, "density_g_per_cm3": 6.48, "formation_energy_eV_per_atom": -3.353, "band_gap_eV": 2.96, "least_direct_gap_eV": 3.19, "magnetic_order": "none"}, "structure": {"cell": {"a": 4.128, "c": 13.152}, "sites": [["La", "4e", 0, 0, 0.3406], ["O", "4d", 0, 0.5, 0.25], ["Te", "2a", 0, 0, 0]], "relaxed_in": "r²SCANh", "starting_structure": "a measured one from the Crystallography Open Database", "before_relaxation": {"space_group": "I4/mmm", "cell": {"a": 4.123, "c": 13.096}, "sites": [["La", "4e", 0, 0, 0.3417], ["O", "4d", 0, 0.5, 0.25], ["Te", "2a", 0, 0, 0]]}}, "measured": ["Measured at an unlisted temperature: a = 4.123 Å and c = 13.096 Å (Weber and Schleid, Zeitschrift für anorganische und allgemeine Chemie 625, 1833, 1999; COD 1522145). The relaxed volume is 0.7% larger. In the measured cell, the relaxed fractional coordinates put every atom within 0.02 Å of its measured place."], "notes_on_the_results": {"notes": ["Relaxed La₂O₂Te: space group I4/mmm, 5 atoms in the primitive cell, 22.42 Å³ per atom, 6.48 g/cm³", "Neighbours: La has 4 O at 2.38 Å and 4 Te at 3.59 Å [LaO₄Te₄ square antiprism]. O has 4 La at 2.38 Å. Te has 8 La at 3.59 Å. The shortest La–La distance is 3.77 Å.", "Formation energy: −3.353 eV per atom, from double hcp La (space group P6_3/mmc), O₂ molecules and trigonal Te (space group P3_121).", "Magnetism: no moments.", "r²SCAN had relaxed the crystal to 22.46 Å³ per atom.", "Band gap (r²SCANh): 2.96 eV, indirect, from a point near k = (0.3, 0, 0) to a point near k = (0.4, 0.4, 1). The least direct gap is 3.19 eV, at Γ. Spin–orbit coupling, which is left out, may narrow this gap. In our tests on 257 tellurides, pooled over methods from PBE and r²SCAN to hybrids and G₀W₀, it took 0.2 eV off the gap in the median, and up to 0.6. On this structure r²SCAN's gap is 2.46 eV, from a point near k = (0.3, 0, 0) to the zone-boundary point k = (0, 0, 1), and its least direct gap is 2.58 eV. Here k is in the reciprocal axes of the conventional cell."]}, "run_times": {"this_calculation": ["r²SCAN single point, 4 runs (5 atoms): from 5 s (400 k-points) to 14 s (100 k-points, spin-polarised) on 4 vCPUs, summing to 37 s.", "r²SCAN relaxation (5 atoms, 100 k-points, 6 steps): 6 s on 4 vCPUs (AMD EPYC).", "r²SCANh relaxation (5 atoms, 75 k-points, 3 steps): 17 s on 16 vCPUs (Intel Xeon).", "r²SCAN single point with band energies, 3 runs (5 atoms, 100 k-points): from 6 s (bands at 26 k-points) to 19 s (bands at 61 k-points) on 4 vCPUs, summing to 38 s.", "r²SCANh single point with band energies (5 atoms, 147 k-points, bands at 4 k-points): 14 s on 16 vCPUs (Intel Xeon).", "Together these used 14 vCPU-minutes."]}}